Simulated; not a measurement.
{"film": "Ni2Si", "face": "δ-Ni₂Si(100)", "precursor": "Ni(EtCp)2", "co_reactants": ["Si3H8"], "abbreviations": {"EtCpH": "1-ethylcyclopentadiene, C7H10", "EtCp": "ethylcyclopentadienyl, C7H9"}, "about": "A calculated cycle of thermal atomic layer deposition (ALD), in growth on one face of the film itself, so it says nothing of nucleation on another material. Its values are calculated, and use a measurement only where they say so. The precursor and the process may never have been tried, and volatility wasn't calculated. * marks an adsorbed species, (g) a gas and (s) a solid. Formulas show which atoms are joined, and no multiple bonds.", "caveat": "In rev-vdW-DF2's tests of this slab with Cl, CO and an adatom, a finer k-mesh than the energies' moved an energy of adsorption by up to 0.007 eV (0.5%), a wider cell (where the site was the same) by 0.009 eV (0.7%), and more held layers by 0.07 eV (5.0%), where the percentages are of those energies' mean size. The film is taken to be this form of the crystal, though it may grow in another, or be amorphous.", "series": ["Thermal ALD on δ-Ni₂Si(100) with Si3H8, in which the metal's precursor changes", "Thermal ALD on δ-Ni₂Si(100) from Ni(EtCp)2, in which the co-reactant changes", "Thermal ALD from Ni(EtCp)2 and Si3H8, in which the film or its face changes"], "conditions": "Ni(EtCp)2 at 10 Pa for 2 s, then Si3H8 at 100 Pa for 10 s, each followed by 5 s in vacuum.", "method": {"slab": "The slab was cut from the crystal at rev-vdW-DF2's lattice (a = 5.016, b = 3.715, c = 7.040 Å), and is 6.9 Å thick, with its lowest 44% of atoms held and Ni outermost. In rev-vdW-DF2 it had the lowest surface energy, by only 1 to 3%, of 57 endings of 9 low-index faces that aren't polar, each in its smallest cell, at chemical potentials midway between those of the film's equilibria with its two neighbouring solids.", "dft": "Plane-wave PAW DFT in our DFT code. Each adsorbed fragment and each step was calculated alone on a slab about 11 to 14 Å wide. Learned potentials proposed poses and paths, and rev-vdW-DF2 gave the structures and the adsorbates' harmonic vibrations. r²SCAN+rVV10, optB88-vdW and RPBE are single points on those. optB88-vdW is close kin to rev-vdW-DF2, so their agreement shows little. RPBE has no dispersion, and can leave a molecule unbound on those structures, which acts as a false barrier to its landing, so its kinetics means little for bulky precursors.", "network": "The steps were listed by rule: the loss of each ligand, the scissions of small fragments, chosen transfers of H and of ligands, and the ways to volatile products. A step outside that list may be faster. A metal complex or silane that any of our cycles doses is taken only in the pose in which it lands, even where a step makes it on the face. Some have a form that is lower by 0.2 to about 2 eV, so such a step can be far too slow. A larger ligand breaks down only by the one or two routes that a rough search with the learned potential PET-MAD found easiest, and takes H in one order. That choice matters: for one Ru precursor, adding other cycles' carbon fragments cut the growth 7 to 600 times, and the precursor's own deposition thousands of times.", "rates": "Harmonic transition-state theory, on the adsorbates' own modes less a saddle's lowest, with those under 50 cm⁻¹ raised to that, and ideal gases with their full entropy. There's no tunnelling, and equivalent paths count once. Diffusion and a molecule's landing in its adsorbed state are assumed to have no barrier. An atom joins or leaves a solid, with no barrier, as a bare adatom. On a flat face a lone one usually lies well above the solid, so the last ligand may leave more easily at a real step or island. A metal atom can also do so with one of the face's O, as at a kink, and in a further run with one halogen. Either can give etching, which may or may not be real. Where DFT's layers of a compound film's own elements, or of Al or Zn, gather into islands, atoms also pass straight between those and the solids, which can speed etching as well as growth, though a step's values are a lone adatom's. Other atoms first have to leave theirs.", "simulation": "Our own mean-field rate equations, with 15 sites a nm² and nothing fitted to measurements, ran from the clean face for up to 100 cycles. Residues can go on building up for thousands, so even a growth that isn't marked as still changing may later fall, or stop. By-products never return, one with a metal, Si or B but no C or H leaves no faster than its vapour pressure in that functional allows (where it isn't also a reactant, and the calculated solids and 100 Pa of O2 can make it up; RPBE's is often many powers of ten above the others', and can give false etching), and the face keeps its structure. In a cycle, residues stay on top and block the face, and a solid that their chemical potentials favour is only noted. The precursor was also run by itself, on the steps that all its cycles on this face share, and once more with its metal's carbides, nitrides, oxides and phosphides free to grow and one atomic layer of the film within reach. Any carbon of its own can also become graphite, with no barrier, in a third such run, and in no other. In those three its own O, and its N except on a nitride, are crowded as its other fragments are. No other solid has a surface of its own, so the model can miss the growth of an oxide that ends a real window. The cycles ended sooner only where they repeated exactly, or were very slow to integrate. Any others are marked as still changing if their deposit varied by over 5% plus 0.005 atoms a nm² in the last 30, unless they swing. A swing's mean can depend on the time steps. The metal and each calculated compound of the film's two elements can grow, with no barrier to nucleation or to mixing, though a bare metal atom reaches a compound only through its pure solid, and one atomic layer of the earlier film can react in each cycle, or in the whole of a reactant's run by itself. Many windows rest on that depth. Si or B that nothing takes up stays adsorbed, so its dose limits itself by assumption. Bare foreign adatoms that are under 1e-20 a site name no solid, unless the face also holds islands of them, or bare carbon chains.", "crowding": "A fragment's binding weakens as in DFT's layers of it, or of one with the same two or more atoms other than H, and steeply beyond the densest, which a small cell can make too sharp for a large ligand. Any other, and NH3, is raised by the layer's spreading pressure times its van der Waals footprint, and if it's volatile by at most its binding. Any attraction in DFT's layers is left out, unless single atoms gather into islands. A gas with a calculated vapour pressure counts as volatile above 1e-4 Pa, a sharp switch that can itself start or stop the growth. Only this cycle's own layers lend their curves, so another cycle on this face may crowd the same fragment differently. A molecule that may lie on top of the layer takes almost no room, so one that evaporates slowly can pile up past a layer. A metal complex's saddle is raised as its reactants are, and any other by the mean of its two sides. There are no hydrogen bonds between unlike species, so NH3 and H2O are hindered too much. In 5678 of our rev-vdW-DF2 calculations of a fragment or a saddle in a layer of another, made after this rule was chosen, the mean rise was 0.52 eV, and 0.80 eV by this rule, whose mean error was 0.50 eV (77% of the rises' mean size). 40% of those layers were of O, CO, Cl or F, and 75% on pure metals. A full layer can jam, since a step's products need their whole size in it, which can give a false lack of growth. Growth can be very sensitive to those sizes: making one residue 7% smaller cut one cycle's a hundredfold, and giving fragments that differ only in H their own sizes, in place of one, moved some onsets by over 200 K, in several functionals alike. The model also assumes that H crowds only H, that bare metal atoms crowd only each other, that a co-reactant's own O, N, halogen, Si, B, Al or Zn species crowd only each other (but for O beside a halide or oxide precursor), and that all the rest crowd each other. In DFT's layers those groups do crowd each other. The assumption stands in for a real layer's defects and for reactions on top of it, so the groups' amounts can add up to more than a real face holds. One further run has a single group. Where a layer was calculated in two cells, and its lone fragment binds more strongly in the wider one than in the narrower, that gain is left out, as is any smaller repulsion."}, "checks_against_measurements": ["This model missed our pass mark against published processes (70% of each outcome right, and temperatures within 50 K, better than guessing their median and 75% in order). So did an earlier version, whose cases guided its changes. It ran at its own doses, on flat faces, and is fitted to no case, but wasn't built blind to any. Growth counted, self-limited or not, at any temperature that the paper tried, unless one foreign solid stayed favoured. The figures are rev-vdW-DF2's. Its new cases are too few for a pass. Of 6 processes that grew the metal, it grew it in 3, but all of those are just old cases with one more dose. In 6 that grew an oxide or a nitride, it grew no metal, but nothing else either. For 7 precursors, its temperatures of decomposition were a mean 219 K from the published ones (42% of the absolute temperature; +162 K with its sign), or 120 K (23%; +40 K) if their carbon can become graphite, against 85 K for guessing their median. Many of the published ones are only upper bounds, and one is disputed. On the old cases, which are no test of the changes, it grew the metal in 19 of the 24 that did (RPBE in 4, and rev-vdW-DF2 in 2 if every adsorbate crowds every other), and wrongly in 3 of the 11 that didn't. It was off by 78 K (16%; +58 K) in 18 lowest reported temperatures of growth, against 47 K for guessing, and by 267 K (50%; +255 K) in 8 of decomposition, or 126 K (24%; +37 K) with graphite, against 86 K. Temperatures outside 50 to 650 °C count as those ends, and without graphite 9 of the 15 precursors didn't decompose below 650 °C. Most of the processes that grew the metal burn the ligands of Ru, Rh or Ir, and none confirms the model's growth from a chloride, or of a silicide or an aluminide.", "Against the tabulated enthalpies of 26 whole reactions of 12 precursors (halides, carbonyls and RuO₄), for each molecule of precursor, the mean absolute error was 1.57 eV (47% of the mean size) in rev-vdW-DF2, 1.59 (47%) in r²SCAN+rVV10, 1.94 (57%) in optB88-vdW and 1.76 (52%) in RPBE. Every one was too far uphill in every method, so the methods' spread doesn't show this error. VASP repeated three of them in all but RPBE, and was a further 0.05 to 0.36 eV uphill (2% to 13% of the error). In rev-vdW-DF2, 93 differences between them of over 0.3 eV (5.1 on average) were 15% off, and 95% had the right sign. So rev-vdW-DF2 missed our pass mark (0.5 eV and 15%). For 3 that burn two precursors' ligands, the mean absolute error was 5.53 eV (8.9% of the mean size) in rev-vdW-DF2, 4.46 (7.1%) in r²SCAN+rVV10, 5.67 (9.1%) in optB88-vdW and 4.88 (7.8%) in RPBE. So rev-vdW-DF2 missed our pass mark (the same).", "Against 15 barriers of small molecules on Ru, Rh, Ir and NiAl, derived from measurements (three are those of functionals that match molecular beams, one of them RPBE), the mean absolute error was 0.41 eV (46% of the mean size) in rev-vdW-DF2, 0.50 (55%) in r²SCAN+rVV10, 0.35 (39%) in optB88-vdW and 0.16 (18%) in RPBE. On average rev-vdW-DF2 put the 7 from the gas 0.56 eV (77%) too low, the 5 splittings on the surface 0.29 eV (31%) too low and the 3 recombinations 0.28 eV (22%) too high. In rev-vdW-DF2, 29 differences between them of over 0.2 eV (0.87 on average) were 58% off, and 86% had the right sign. So rev-vdW-DF2 missed our pass mark (0.2 eV and 25%, with differences under 50% off and 85% right in sign). RPBE met it. Trends between faces are barely tested. No measured case had a halogen, a precursor or a large ligand, or was on Mo or a silicide.", "Against 9 binding energies of H, O and small molecules on Ru, Rh and Ir, derived from measurements, the mean absolute error was 0.33 eV (29% of the mean size) in rev-vdW-DF2, 0.49 (43%) in r²SCAN+rVV10, 0.33 (29%) in optB88-vdW and 0.29 (25%) in RPBE. In rev-vdW-DF2, all of them were too strong. RPBE's error is mostly that of NH₃ and two alkanes, which it binds too weakly or not at all. In rev-vdW-DF2, 7 differences between them of over 0.2 eV (0.61 on average) were 25% off, and 100% had the right sign. So rev-vdW-DF2 missed our pass mark (0.2 eV and 25%, with differences under 50% off and 85% right in sign). Trends between faces are barely tested. No measured case had a halogen, a precursor or a large ligand, or was on Mo or a compound."], "this_network": {"fragments": 64, "steps": {"with a saddle": 79, "with no saddle on their lowest proposed path": 1, "with an estimated top": 4}, "layers": 11}, "how_steps_are_given": "Each functional's list is the reaction energy and the barrier (electronic, in eV), and log10 of the rate constant per second at 200, 300 and 400 °C. All are for the bare face, and count from reactants that lie apart, so crowding changes them. A rate is the constant times each reactant's coverage, and a landing's is for one site at its dose's pressure. The bonds and the prefactor are rev-vdW-DF2's, and the prefactor goes with the electronic barrier at 300 °C. The lists of fastest steps rank only scissions, chosen transfers and desorption, and not additions or most other reverse steps, which may be faster.", "cycle": {"simulation": "rev-vdW-DF2's at 200 °C", "outcome": "unlimited growth, off the film's composition, with solid C favoured", "its last cycle's balance for each Ni atom, to two figures, without traces but with side reactions, which an endless supply of gas can make huge": "Ni(EtCp)2(g) + 0.67 Si3H8(g) → NiSi2(s) + 0.99 cyclo[C(CHCH3)CHCHCHCH](g) + cyclo[C(CCH2)CHCHCHCH](g) + 4.7 H2(g)", "doubt": "For its gases to leave at 200 °C, the model's crowding has to weaken their binding: cyclo[C(CCH2)CHCHCHCH]'s by at least 1.1 eV. On a real face they may stay, or react in another way.", "route": "One closed route along that cycle's net flows, for one unit of NiSi2. Others run beside it, so its net reaction needn't be the balance.", "net": {"reaction": "Ni(EtCp)2(g) + 2/3 Si3H8(g) → NiSi2(s) + 2 cyclo[C(CHCH3)CHCHCHCH](g) + 11/3 H2(g)", "electronic energy, and free energy at 200, 300 and 400 °C with each gas at 1 bar, in eV": {"rev-vdW-DF2": [-0.11, -2.77, -3.24, -3.72], "r²SCAN+rVV10": [0.51, -2.16, -2.63, -3.1], "optB88-vdW": [0.13, -2.53, -3.0, -3.48], "RPBE": [-0.03, -2.7, -3.16, -3.64]}, "agreement": "The functionals agree on the sign at 300 °C, where they differ by up to 0.61 eV, or 20% of its mean size.", "by_other_methods": {"about": "Enthalpy at 298 K, partly from measurement. The gases and the solid's free atoms are in each method, in Gaussians, with rev-vdW-DF2's vibrations. The atoms condense by their elements' measured enthalpies of sublimation (CRC Handbook, 2000), and a compound forms from its elements in rev-vdW-DF2. It has no spin–orbit coupling, whose lowering of a heavy atom would put deposition further downhill. No rate or simulation uses it. Against the tabulated enthalpies of 12 reductions of gaseous halides and oxides by H₂, the mean absolute error was 0.46 eV (20% of the mean size) in ωB97M-V, 0.55 (23%) in ωB97M(2) and 0.35 (15%) in CCSD(T). So ωB97M-V missed our pass mark (0.5 eV and 15%). On the 26 reactions by which the slabs' methods were checked, the mean absolute error was 0.72 eV (21% of the mean size) in ωB97M-V, 0.85 (25%) in ωB97M(2) and 0.32 (9.4%) in CCSD(T). On the 3 that burn ligands, the mean absolute error was 1.68 eV (2.7% of the mean size) in ωB97M-V, 1.68 (2.7%) in ωB97M(2) and 0.32 (2.1%) in CCSD(T) (on the 1 that gave a value). No scored case had Rh or Ir. The double hybrid ωB97M(2) can break down on Ni and Co complexes: it gives 4.0 eV for Ni(CO)4 → Ni + 4 CO, over twice CCSD(T)'s 1.9. No scored case had Co.", "enthalpy_at_25_°C_eV": {"ωB97M-V": 0.0, "ωB97M(2)": 0.84}}}, "doses": [{"dose": "Ni(EtCp)2", "sum": "Ni(EtCp)2(g) + 2 Si* → NiSi2(s) + 2 cyclo[C(CHCH3)CHCHCHCH](g) + H2(g)", "steps": [{"step": "Ni(EtCp)2(g) → Ni(EtCp)2*", "rev-vdW-DF2": [-2.1, 0.0, 3.7, 3.7, 3.6], "r²SCAN+rVV10": [-2.01, 0.0, 3.7, 3.7, 3.6], "optB88-vdW": [-2.1, 0.0, 3.7, 3.7, 3.6], "RPBE": [-0.35, 0.0, 0.2, -0.3, -0.6]}, {"step": "Ni(EtCp)2* → Ni(cyclo[C(CHCH3)CHCHCHCH])(EtCp)* + H*", "rev-vdW-DF2": [-2.4, 0.61, 7.2, 8.1, 8.8], "r²SCAN+rVV10": [-2.62, 0.62, 7.2, 8.1, 8.8], "optB88-vdW": [-2.1, 0.68, 6.5, 7.6, 8.3], "RPBE": [-1.24, 0.57, 7.6, 8.5, 9.1], "bonds_at_the_saddle": "C–H 1.54 Å", "log10_prefactor": 13.5}, {"step": "Ni(cyclo[C(CHCH3)CHCHCHCH])(EtCp)* → Ni(EtCp)* + cyclo[C(CHCH3)CHCHCHCH]*", "rev-vdW-DF2": [-0.22, 7.1, 8.1, 8.8], "r²SCAN+rVV10": [-0.23, 0.54, 7.2, 8.2, 8.8], "optB88-vdW": [-0.23, 0.56, 7.0, 8.0, 8.7], "RPBE": [-0.38, 0.69, 5.6, 6.8, 7.7], "bonds_at_the_saddle": "Ni–C 2.34 Å", "log10_prefactor": 12.9}, {"step": "Ni(EtCp)* → Ni(cyclo[C(CHCH3)CHCHCHCH])* + H*", "rev-vdW-DF2": [-0.26, 0.24, 11.2, 11.5, 11.7], "r²SCAN+rVV10": [-0.21, 0.28, 10.7, 11.1, 11.4], "optB88-vdW": [-0.26, 0.27, 10.8, 11.2, 11.5], "RPBE": [-0.14, 0.32, 10.2, 10.7, 11.0], "bonds_at_the_saddle": "C–H 1.55 Å", "log10_prefactor": 13.5}, {"step": "Ni(cyclo[C(CHCH3)CHCHCHCH])* → Ni* + cyclo[C(CHCH3)CHCHCHCH]*", "rev-vdW-DF2": [0.54, 0.96, 3.2, 4.9, 6.2], "r²SCAN+rVV10": [0.65, 1.02, 2.5, 4.4, 5.7], "optB88-vdW": [0.52, 0.91, 3.7, 5.4, 6.6], "RPBE": [0.48, 0.91, 3.8, 5.4, 6.6], "bonds_at_the_saddle": "Ni–C 2.69 Å", "log10_prefactor": 13.4}, {"step": "cyclo[C(CHCH3)CHCHCHCH]* → cyclo[C(CHCH3)CHCHCHCH](g)", "times": "2", "rev-vdW-DF2": [2.7, 2.7, -9.8, -4.8, -1.4], "r²SCAN+rVV10": [2.99, 2.99, -12.9, -7.4, -3.6], "optB88-vdW": [2.57, 2.57, -8.4, -3.7, -0.4], "RPBE": [1.12, 1.12, 7.0, 9.0, 10.4], "log10_prefactor": 18.9}, {"step": "2 H* → H2*", "rev-vdW-DF2": [-0.04, 0.4, 9.3, 10.1, 10.7], "r²SCAN+rVV10": [-0.05, 0.37, 9.7, 10.4, 10.9], "optB88-vdW": [-0.09, 0.4, 9.4, 10.2, 10.7], "RPBE": [-0.01, 0.47, 8.7, 9.6, 10.2], "bonds_at_the_saddle": "H–H 1.59 Å", "log10_prefactor": 13.7}, {"step": "H2* → H2(g)", "rev-vdW-DF2": [0.58, 0.58, 9.0, 9.9, 10.6], "r²SCAN+rVV10": [0.73, 0.73, 7.4, 8.6, 9.5], "optB88-vdW": [0.52, 0.52, 9.7, 10.5, 11.1], "RPBE": [0.37, 0.37, 11.2, 11.7, 12.1], "log10_prefactor": 15.0}, {"step": "Ni* → Ni(s)", "reaction_energy_eV": {"rev-vdW-DF2": -0.06, "r²SCAN+rVV10": -0.2, "optB88-vdW": -0.02, "RPBE": 0.08}}, {"step": "1/2 Ni(s) + Si* → 1/2 NiSi2(s)", "times": "2", "reaction_energy_eV": {"rev-vdW-DF2": -0.05, "r²SCAN+rVV10": -0.16, "optB88-vdW": -0.03, "RPBE": 0.04}}]}, {"dose": "Si3H8", "sum": "2/3 Si3H8(g) → 8/3 H2(g) + 2 Si*", "steps": [{"step": "Si3H8(g) → Si3H8*", "times": "2/3", "rev-vdW-DF2": [-3.5, 0.0, 4.9, 4.9, 4.8], "r²SCAN+rVV10": [-3.94, 0.0, 4.9, 4.9, 4.8], "optB88-vdW": [-3.22, 0.0, 4.9, 4.9, 4.8], "RPBE": [-2.22, 0.0, 4.9, 4.9, 4.8]}, {"step": "Si3H8* → SiH3SiH2SiH2* + H*, with no saddle by assumption", "times": "2/3", "note": "Many starts of Si3H8* fell apart as they relaxed on the learned potential PET-MAD, so the simulation lets it split and rejoin with no saddle, beside any path that has one. DFT didn't test that.", "reaction_energy_eV": {"rev-vdW-DF2": -0.68, "r²SCAN+rVV10": -0.74, "optB88-vdW": -0.48, "RPBE": -0.65}}, {"step": "SiH3SiH2SiH2* → SiH2SiH2* + SiH3*", "times": "2/3", "rev-vdW-DF2": [-0.64, 0.18, 10.9, 11.2, 11.4], "r²SCAN+rVV10": [-0.84, 0.11, 11.6, 11.8, 11.9], "optB88-vdW": [-0.59, 0.23, 10.3, 10.7, 11.0], "RPBE": [-0.49, 0.28, 9.8, 10.3, 10.6], "bonds_at_the_saddle": "Si–Si 3.46 Å", "log10_prefactor": 12.7}, {"step": "SiH2SiH2* → 2 SiH2*", "times": "2/3", "rev-vdW-DF2": [0.06, 0.53, 7.5, 8.4, 9.1], "r²SCAN+rVV10": [-0.06, 0.48, 7.9, 8.8, 9.4], "optB88-vdW": [0.18, 0.58, 7.0, 8.0, 8.8], "RPBE": [0.16, 0.58, 7.0, 8.0, 8.8], "bonds_at_the_saddle": "Si–Si 2.90 Å", "log10_prefactor": 13.1}, {"step": "SiH3* → SiH2* + H*", "times": "2/3", "rev-vdW-DF2": [0.37, 0.37, 9.9, 10.5, 11.0], "r²SCAN+rVV10": [0.43, 0.43, 9.4, 10.1, 10.7], "optB88-vdW": [0.39, 0.41, 9.6, 10.3, 10.8], "RPBE": [0.35, 0.37, 9.9, 10.5, 11.0], "bonds_at_the_saddle": "Si–H 2.37 Å", "log10_prefactor": 13.8}, {"step": "SiH2* → SiH* + H*", "times": "2", "rev-vdW-DF2": [0.03, 0.34, 10.3, 10.8, 11.2], "r²SCAN+rVV10": [0.02, 0.41, 9.5, 10.2, 10.7], "optB88-vdW": [0.06, 0.37, 9.9, 10.5, 10.9], "RPBE": [-0.06, 0.3, 10.6, 11.1, 11.5], "bonds_at_the_saddle": "Si–H 2.30 Å", "log10_prefactor": 13.8}, {"step": "SiH* → Si* + H*", "times": "2", "rev-vdW-DF2": [-0.02, 0.22, 11.4, 11.7, 12.0], "r²SCAN+rVV10": [0.17, 0.29, 10.7, 11.1, 11.5], "optB88-vdW": [0.01, 0.29, 10.7, 11.2, 11.5], "RPBE": [-0.05, 0.37, 9.9, 10.5, 10.9], "bonds_at_the_saddle": "Si–H 1.91 Å", "log10_prefactor": 13.7}, {"step": "2 H* → H2*", "times": "8/3", "values": "as above"}, {"step": "H2* → H2(g)", "times": "8/3", "values": "as above"}]}]}, "competing_reactions": {"fastest_steps_of_each_reactant_and_ligand": {"Ni(EtCp)2*": [{"step": "Ni(EtCp)2* → Ni(cyclo[C(CHCH3)CHCHCHCH])(EtCp)* + H*", "values": "as above"}, {"step": "Ni(EtCp)2* → Ni(EtCp)* + (EtCp)*", "note": "Its top isn't a converged saddle, but is held where a learned potential's was.", "rev-vdW-DF2": [-2.55, 0.74, 5.6, 6.7, 7.5], "r²SCAN+rVV10": [-2.76, 0.74, 5.5, 6.6, 7.5], "optB88-vdW": [-2.36, 0.83, 4.7, 5.9, 6.8], "RPBE": [-1.74, 1.31, -0.5, 1.6, 3.2], "log10_prefactor": 13.2}, {"step": "Ni(EtCp)2* + H* → Ni(EtCp)* + EtCpH*", "note": "Its top isn't a converged saddle, but is held where a learned potential's was.", "rev-vdW-DF2": [-2.79, 3.0, 4.7, 5.9], "r²SCAN+rVV10": [-2.98, 0.92, 3.5, 5.1, 6.2], "optB88-vdW": [-2.66, 1.03, 2.3, 4.1, 5.4], "RPBE": [-1.97, 1.28, -0.3, 1.9, 3.5], "log10_prefactor": 13.2}, {"step": "Ni(EtCp)2* → Ni(EtCp)2(g)", "rev-vdW-DF2": [2.1, 2.1, -2.2, 1.6, 4.2], "r²SCAN+rVV10": [2.01, 2.01, -1.2, 2.4, 5.0], "optB88-vdW": [2.1, 2.1, -2.1, 1.6, 4.3], "RPBE": [0.35, 0.35, 13.0, 13.1, 13.1], "log10_prefactor": 20.1}], "Si3H8*": [{"step": "Si3H8* → SiH3SiH2* + SiH3*", "note": "Its lowest proposed path had no saddle. Any further barrier is the height of a pose on that path over the lowest one.", "rev-vdW-DF2": [-1.29, 0.0, 13.0, 13.1, 13.1], "r²SCAN+rVV10": [-1.56, 0.0, 13.0, 13.1, 13.1], "optB88-vdW": [-1.07, 0.0, 13.0, 13.1, 13.1], "RPBE": [-1.13, 0.0, 13.0, 13.1, 13.1], "log10_prefactor": 13.1}, {"step": "Si3H8* → SiH3SiH2SiH2* + H*", "rev-vdW-DF2": [-0.68, 0.02, 13.0, 13.1, 13.1], "r²SCAN+rVV10": [-0.74, 0.02, 13.0, 13.1, 13.1], "optB88-vdW": [-0.48, 0.03, 12.9, 13.0, 13.0], "RPBE": [-0.65, 0.03, 13.0, 13.0, 13.0], "bonds_at_the_saddle": "Si–H 2.10 Å", "log10_prefactor": 13.3}, {"step": "Si3H8* → SiH3SiHSiH3* + H*", "rev-vdW-DF2": [-0.78, 0.49, 8.8, 9.7, 10.3], "r²SCAN+rVV10": [-0.99, 0.52, 8.5, 9.4, 10.1], "optB88-vdW": [-0.46, 0.48, 8.9, 9.8, 10.4], "RPBE": [-0.66, 0.29, 10.9, 11.4, 11.8], "bonds_at_the_saddle": "Si–H 2.59 Å", "log10_prefactor": 14.0}, {"step": "Si3H8* → Si3H8(g)", "rev-vdW-DF2": [3.5, 3.5, -18.2, -11.7, -7.2], "r²SCAN+rVV10": [3.94, 3.94, -22.9, -15.6, -10.5], "optB88-vdW": [3.22, 3.22, -15.2, -9.2, -5.1], "RPBE": [2.22, 2.22, -4.6, -0.5, 2.4], "log10_prefactor": 19.0}], "(EtCp)*": [{"step": "(EtCp)* → cyclo[C(CHCH3)CHCHCHCH]* + H*", "rev-vdW-DF2": [-0.07, 8.4, 9.2, 9.7], "r²SCAN+rVV10": [-0.08, 0.54, 8.5, 9.3, 9.8], "optB88-vdW": [0.04, 0.67, 7.2, 8.2, 8.9], "RPBE": [0.12, 0.76, 6.1, 7.3, 8.1], "bonds_at_the_saddle": "C–H 1.67 Å", "log10_prefactor": 14.0}]}, "the_precursor_alone": {"about": "One dose and purge of the precursor on the clean face at 400 °C, in rev-vdW-DF2's simulation.", "gases_given_off_less_taken_up_per_nm2": {"H2(g)": 210, "cyclo[C(CCH2)CHCHCHCH](g)": 140, "Ni(EtCp)2(g)": -71, "cyclo[C(CHCH3)CHCHCHCH](g)": 2.8, "C2H2(g)": 0.036, "CH3CCH(g)": 0.0056}, "left_on_each_nm2": {"Ni*": 3.9, "cyclo[C(C)CHCHCHCH]*": 2.5, "CHCC*": 0.48, "C2*": 0.24, "CHCHC*": 0.087}, "one_of_its_routes": "Ni(EtCp)2(g) → Ni(s) + 2 cyclo[C(CCH2)CHCHCHCH](g) + 3 H2(g)", "steps": [{"step": "Ni(EtCp)2(g) → Ni(EtCp)2*", "values": "as above"}, {"step": "Ni(EtCp)2* → Ni(cyclo[C(CHCH3)CHCHCHCH])(EtCp)* + H*", "values": "as above"}, {"step": "Ni(cyclo[C(CHCH3)CHCHCHCH])(EtCp)* → Ni(EtCp)* + cyclo[C(CHCH3)CHCHCHCH]*", "values": "as above"}, {"step": "Ni(EtCp)* → Ni(cyclo[C(CHCH3)CHCHCHCH])* + H*", "values": "as above"}, {"step": "Ni(cyclo[C(CHCH3)CHCHCHCH])* → Ni* + cyclo[C(CHCH3)CHCHCHCH]*", "values": "as above"}, {"step": "cyclo[C(CHCH3)CHCHCHCH]* → cyclo[C(CHCH2)CHCHCHCH]* + H*", "times": "2", "rev-vdW-DF2": [0.17, 0.73, 6.0, 7.1, 8.0], "r²SCAN+rVV10": [0.15, 0.69, 6.4, 7.5, 8.3], "optB88-vdW": [0.19, 0.78, 5.4, 6.7, 7.6], "RPBE": [0.21, 0.81, 5.1, 6.4, 7.4], "bonds_at_the_saddle": "C–H 1.63 Å", "log10_prefactor": 13.6}, {"step": "cyclo[C(CHCH2)CHCHCHCH]* → cyclo[C(CCH2)CHCHCHCH]* + H*", "times": "2", "rev-vdW-DF2": [0.89, 1.1, 2.6, 4.4, 5.7], "r²SCAN+rVV10": [0.88, 1.1, 2.6, 4.4, 5.7], "optB88-vdW": [1.02, 1.2, 1.5, 3.5, 4.9], "RPBE": [0.99, 1.29, 0.6, 2.7, 4.3], "bonds_at_the_saddle": "C–H 1.96 Å", "log10_prefactor": 14.0}, {"step": "cyclo[C(CCH2)CHCHCHCH]* → cyclo[C(CCH2)CHCHCHCH](g)", "times": "2", "rev-vdW-DF2": [3.0, 3.0, -12.3, -6.8, -3.0], "r²SCAN+rVV10": [3.34, 3.34, -15.9, -9.8, -5.6], "optB88-vdW": [2.8, 2.8, -10.2, -5.1, -1.6], "RPBE": [1.36, 1.36, 5.2, 7.6, 9.3], "log10_prefactor": 19.5}, {"step": "2 H* → H2*", "times": "3", "values": "as above"}, {"step": "H2* → H2(g)", "times": "3", "values": "as above"}, {"step": "Ni* → Ni(s)", "values": "as above"}]}, "by_thermodynamics": {"about": "Each reactant's most favourable overall reaction by itself or with the film, whatever its rate, among the calculated solids and this network's gases, by rev-vdW-DF2's free energy at 300 °C.", "Ni(EtCp)2": {"reaction": "12/7 Ni2Si(s) + Ni(EtCp)2(g) → 1/7 Ni31Si12(s) + 19/2 C(s) + 9/2 CH4(g)", "electronic energy, and free energy at 200, 300 and 400 °C with each gas at 1 bar, in eV": {"rev-vdW-DF2": [-5.95, -8.02, -8.39, -8.75], "r²SCAN+rVV10": [-5.75, -7.82, -8.19, -8.55], "optB88-vdW": [-6.09, -8.16, -8.53, -8.89], "RPBE": [-5.02, -7.09, -7.47, -7.82]}, "agreement": "The functionals agree on the sign at 300 °C, where they differ by up to 1.06 eV, or 13% of its mean size."}, "Si3H8": {"reaction": "3 Ni2Si(s) + Si3H8(g) → 6 NiSi(s) + 4 H2(g)", "electronic energy, and free energy at 200, 300 and 400 °C with each gas at 1 bar, in eV": {"rev-vdW-DF2": [-1.95, -3.32, -3.57, -3.83], "r²SCAN+rVV10": [-1.71, -3.09, -3.33, -3.59], "optB88-vdW": [-1.64, -3.01, -3.25, -3.51], "RPBE": [-1.15, -2.53, -2.77, -3.03]}, "agreement": "The functionals agree on the sign at 300 °C, where they differ by up to 0.80 eV, or 25% of its mean size."}}, "decomposition_in_the_gas": {"method": "Single points in Gaussian bases in our DFT code, on PBE0-D3(BJ) structures, for the single steps that a search with the learned potential OrbMol-v2 found likeliest. Saddles have transition-state theory's rates, and bonds that break without one a ceiling, from rejoining at every collision. The rates are for 10 Pa of the vapour in 100 Pa of N2, and are forward ones alone, so less is lost where the products rejoin. Surfaces, chains and routes of several steps aren't counted, and can be far faster. Against 5 measured rates of silanes' and aluminium alkyls' eliminations at high pressure, the rates were off by a mean factor of 18.1 in ωB97M-V, 19.8 in PBE0-D3(BJ) and 86.0 in r²SCAN-D4. As free-energy barriers, in ωB97M-V, 8 differences between them of over 0.2 eV (0.68 on average) were 29% off, and 100% had the right sign. So ωB97M-V missed our pass mark (tenfold, with differences under 50% off and 85% right in sign). No transition metal's rate was checked, nor the slowing at low pressure. These rates aren't in the simulation.", "Ni(EtCp)2": {"fastest_at_400_°C": "Ni(EtCp)2 → NiH(EtCp) + cyclo[C(CHCH3)CHCHCHCH]", "log10 of a ceiling on the calculated channels' forward rate per second at 200, 300 and 400 °C": {"ωB97M-V": [-12.8, -8.1, -4.6], "PBE0-D3(BJ)": [-11.4, -7.0, -3.7], "r²SCAN-D4": [-8.5, -4.0, -0.8], "ωB97M(2)": [-11.2, -6.0, -2.4]}}, "Si3H8": {"fastest_at_400_°C": "Si3H8 → SiH3SiH + SiH4", "log10 of a ceiling on the calculated channels' forward rate per second at 200, 300 and 400 °C": {"ωB97M-V": [-6.4, -2.3, 0.6], "PBE0-D3(BJ)": [-8.8, -4.2, -1.2], "r²SCAN-D4": [-8.9, -4.2, -1.1], "ωB97M(2)": [-6.9, -2.7, 0.2], "CCSD(T)": [-7.0, -2.7, 0.2]}}}}, "simulated_growth": {"about": "Simulated every 25 °C. Growth is the metal's atoms a nm² in the last cycle, and counts from 0.15. It's unlimited, as in chemical vapour deposition, if it's over 30 or if a dose of the precursor by itself still deposits over a quarter as much after 200 to 1,900 s of it, on the shared steps, which lack any traps or routes that this cycle's add. That deposit may then still be changing, by tenfold or more. What one reactant deposits otherwise is named at about that share, and etching is a net loss of the metal. Such rates assume an endless supply of gas. Self-limited growth needn't be saturated, since the cycle may clear the residues that stop a reactant by itself. A window is where growth is self-limited, the metal's share of the deposit is within 9 at.% of the film's, the precursor doesn't go on depositing with its residues, and no foreign solid is named. One is named only if it's favoured at the end of every dose (in unlimited growth, of the precursor's), among the elements and the incomplete set of compounds, nearly all binary, that were calculated. The face also has to hold over one atom a nm² of each of its foreign elements, even if only in whole ligands, so a solid may be favoured within a window too. Of several, the one that gains most for each of its atoms is named, though another may be more stable. Where the cycles swing, and no solid passes that test in all of them, one that passes it in over half of them is named. Wherever growth passed those tests as self-limited, up to five cycles were also run with the precursor's dose 100 times as long, and likewise with that of any co-reactant with Al or Zn. The precursor's part of a deposit is its metal, and that co-reactant's is all the rest. Unless that part was then under 4.5 atoms a nm², or under 7.5 times the usual growth, whole runs followed with the dose 10 and 100 times as long, and one that swings gives its mean. A rise from one length to the next is steep if each usual dose's length adds over 0.15 atoms a nm², and over a quarter of the usual growth. Growth doesn't count as self-limited where that part passes 45 atoms a nm² (80 for the precursor on a metal, with a co-reactant of Si or B, or with one of Al or Zn where the precursor alone deposits under 0.15) with or after a steep rise, even if it then levels off. Where the hundredfold dose gave under 45, but over 13.5 and over 22.5 times the usual growth, a dose 1,000 times as long was run too, which counts only if its own rise is steep. All those runs start from the clean face, which a longer dose can poison sooner, so a rise can be missed. The amounts are given up to 400 °C, and not for the further runs. All four functionals put every checked deposition from a halide, a carbonyl or RuO4 too far uphill, by about half of its enthalpy's mean size, so a lack of growth, or etching, may be false even where they agree.", "doubt": "Any metal from the precursor by itself grows at this compound face's rates, though it would soon cover the face, so such growth may be false. At 600 to 625 °C in rev-vdW-DF2 the deposit rises in step with the precursor's dose, though the precursor alone deposits almost nothing. That run has only the shared steps, and may crowd the precursor's own O, N or Si differently, so either result may be false. The precursor's carbon has no sink in the model's main runs, so any that stays shuts the face, and limits the growth by assumption. A lack of deposition by the precursor alone, or a window's upper end, is therefore no sign that it's stable. In the other limit, if its carbon can also become graphite with no barrier, which may be too easy, the precursor alone first goes on depositing at 225 °C in rev-vdW-DF2. Only bare C atoms and chains become graphite, so any other fragments can jam the face, and delay that by over 100 K. Growth counts as self-limited at 425 to 550 °C in rev-vdW-DF2, though it's unlimited at a lower temperature. Only thresholds tell the two apart, so it may still rise in step with the dose. Near or below the simulated amounts of Si*, DFT's layers rebuild the face or react, so their saturation is unsure, and a real face may go on reacting.", "rev-vdW-DF2": {"outcomes": {"50 to 175 °C": "no growth of Ni2Si, with solid C favoured", "200 to 250 °C": "unlimited growth, off the film's composition, with solid C favoured", "275 °C": "unlimited growth, off the film's composition, with solid C favoured; the precursor by itself deposits more if its residues can form Ni3C (which is unstable to its elements at 300 °C, and so stands for an impure film)", "300 to 400 °C": "unlimited growth, off the film's composition, with solid C favoured", "425 to 475 °C": "self-limited growth, off the film's composition, with solid C favoured", "500 °C": "self-limited growth, off the film's composition, with solid C favoured; a dose converts or removes nearly all of the main solid within reach, so the amounts may depend on that assumed depth", "525 to 550 °C": "self-limited growth, off the film's composition, with solid C favoured; a dose converts or removes nearly all of the main solid within reach, so the amounts may depend on that assumed depth; the precursor by itself deposits more if its residues can form Ni3C (which is unstable to its elements at 300 °C, and so stands for an impure film)", "575 °C": "growth, off the film's composition, with solid C favoured; a dose converts or removes nearly all of the main solid within reach, so the amounts may depend on that assumed depth; the deposit rises steeply with a longer dose of Ni(EtCp)2, to several layers; the precursor by itself deposits more if its residues can form Ni3C (which is unstable to its elements at 300 °C, and so stands for an impure film)", "600 to 625 °C": "growth, off the film's composition, with solid C favoured; a dose converts or removes nearly all of the main solid within reach, so the amounts may depend on that assumed depth; the deposit rises steeply with a longer dose of Ni(EtCp)2, to several layers", "650 °C": "unlimited growth, off the film's composition, with solid C favoured; a dose converts or removes nearly all of the main solid within reach, so the amounts may depend on that assumed depth"}, "°C": [100, 150, 200, 250, 300, 350, 400], "Ni in a cycle": [0, 0.041, 0.2, 0.21, 0.39, 1.9, 1.6], "Si in a cycle": [0.0075, 0.082, 0.41, 0.42, 0.78, 3.8, 3.2], "Ni from the precursor alone, with no sink for its carbon": [0, 0.02, 0.13, 0.64, 0.35, 1.6, 0.48], "Ni from the precursor alone, if its residues can form solids, and its carbon graphite, with no barrier": [0, 0.02, 0.13, 0.7, 0.17, 1.5, 8.3], "still_changing_in_the_last_cycle": "225 to 250, 325 and 375 to 425 °C", "where_the_layer_swings_from_cycle_to_cycle_so_that_the_last_ones'_mean_is_given": "550 °C", "C left in broken ligands by its first dose": [17, 18, 16, 15, 14, 15, 17], "at_175_°C_where_the_cycles_give_no_growth": {"left_on_each_nm2": {"Si*": 15, "cyclo[C(CHCH2)CHCHCHCH]*": 2.3}, "most_limiting_step": "Ni(EtCp)2* → Ni(cyclo[C(CHCH3)CHCHCHCH])(EtCp)* + H*, in the dose and purge of Ni(EtCp)2. Its barrier on the bare face is 0.61 eV. Made ten times faster both ways, it raises the growth a few cycles later from 0.096 to 0.27, the most of 14 tried that pile up no residue. Over the last 20 of 200 more cycles the mean growth is 0.27 with that haste, and 0.095 without."}}, "r²SCAN+rVV10": {"outcomes": {"50 °C": "no growth of Ni2Si", "75 to 650 °C": "no growth of Ni2Si, with solid C favoured"}, "°C": [100, 150, 200, 250, 300, 350, 400], "Ni in a cycle": [0, 0, 0, 0, 0, 0, 0], "Si in a cycle": [0, 0, 0.0087, 0, 0, 0, 0], "Ni from the precursor alone, with no sink for its carbon": [0.0061, 0, 0, 0.021, 0, 0, 0], "Ni from the precursor alone, if its residues can form solids, and its carbon graphite, with no barrier": [0.0061, 0, 0, 0.024, 0, 0, 0], "C left in broken ligands by its first dose": [16, 16, 16, 16, 16, 18, 18], "at_400_°C_where_the_cycles_give_no_growth": {"left_on_each_nm2": {"Si*": 16, "CHCC*": 1.5, "CHCHC*": 1.4, "cyclo[C(C)CHCHCHCH]*": 1.1}}}, "optB88-vdW": {"outcomes": {"50 to 175 °C": "no growth of Ni2Si, with solid C favoured", "200 to 350 °C": "unlimited growth, off the film's composition, with solid C favoured", "375 to 525 °C": "unlimited growth, off the film's composition, with solid C favoured; a dose converts or removes nearly all of the main solid within reach, so the amounts may depend on that assumed depth", "550 to 625 °C": "unlimited growth, off the film's composition, with solid C favoured; a dose converts or removes nearly all of the main solid within reach, so the amounts may depend on that assumed depth; the precursor by itself deposits more if its residues can form Ni3C (which is unstable to its elements at 300 °C, and so stands for an impure film)", "650 °C": "unlimited growth, off the film's composition, with solid C favoured; the precursor by itself deposits more if its residues can form Ni3C (which is unstable to its elements at 300 °C, and so stands for an impure film)"}, "°C": [100, 150, 200, 250, 300, 350, 400], "Ni in a cycle": [0, 0.021, 0.19, 1.2, 0.88, 3.4, 38], "Si in a cycle": [0.0062, 0.042, 0.39, 2.4, 1.8, 6.9, 76], "Ni from the precursor alone, with no sink for its carbon": [0, 0, 0.13, 1.1, 4.0, 2.6, 26], "Ni from the precursor alone, if its residues can form solids, and its carbon graphite, with no barrier": [0, 0, 0.13, 1.1, 4.2, 3.0, 38], "still_changing_in_the_last_cycle": "275 to 300 and 400 °C", "C left in broken ligands by its first dose": [18, 18, 18, 16, 14, 14, 12], "at_175_°C_where_the_cycles_give_no_growth": {"left_on_each_nm2": {"Si*": 15, "cyclo[C(CHCH2)CHCHCHCH]*": 2.5}, "most_limiting_step": "cyclo[C(CHCH3)CHCHCHCH]* → cyclo[C(CHCH3)CHCHCHCH](g), in the dose and purge of Ni(EtCp)2. Its barrier on the bare face is 2.57 eV. Made ten times faster both ways, it raises the growth a few cycles later from 0.06 to 0.26, the most of 12 tried that pile up no residue. Over the last 20 of 200 more cycles the mean growth is 0.26 with that haste, and 0.06 without."}}, "RPBE": {"outcomes": {"50 to 650 °C": "no growth of Ni2Si"}, "°C": [100, 150, 200, 250, 300, 350, 400], "Ni in a cycle": [0, 0, 0, 0, 0, 0, 0], "Si in a cycle": [0, 0, 0, 0, 0, 0, 0], "Ni from the precursor alone, with no sink for its carbon": [0, 0, 0, 0, 0, 0, 0], "Ni from the precursor alone, if its residues can form solids, and its carbon graphite, with no barrier": [0, 0, 0, 0, 0, 0, 0], "C left in broken ligands by its first dose": [0, 0, 0, 0, 0, 0, 0], "at_400_°C_where_the_cycles_give_no_growth": {"left_on_each_nm2": {"Si*": 15}, "most_limiting_step": "Ni(EtCp)2* → Ni(cyclo[C(CHCH3)CHCHCHCH])(EtCp)* + H*, in the dose and purge of Ni(EtCp)2. Its barrier on the bare face is 0.57 eV. Made ten times faster both ways, it raises the growth a few cycles later from 0.00071 to 0.0071, the most of 15 tried that pile up no residue. Over the last 20 of 200 more cycles the mean growth is 0.0071 with that haste, and 0.00071 without."}}, "rev-vdW-DF2, if every adsorbate crowds every other": {"50 to 275 °C": "no growth of Ni2Si", "300 to 550 °C": "no growth of Ni2Si, with solid C favoured", "575 °C": "no growth of Ni2Si, with solid C favoured; the precursor by itself deposits more if its residues can form Ni3C (which is unstable to its elements at 300 °C, and so stands for an impure film)", "600 to 650 °C": "no growth of Ni2Si; the precursor by itself deposits more if its residues can form Ni3C (which is unstable to its elements at 300 °C, and so stands for an impure film)"}}, "one_simulated_cycle": {"about": "Cycle 100 of rev-vdW-DF2's simulation at 200 °C, on each nm². Only the largest amounts are given.", "doses": [{"dose": "Ni(EtCp)2", "gases_given_off_less_taken_up": {"H2(g)": 0.38, "Ni(EtCp)2(g)": -0.2, "cyclo[C(CHCH3)CHCHCHCH](g)": 0.2, "cyclo[C(CCH2)CHCHCHCH](g)": 0.16}, "left_after_its_purge": {"Si*": 15, "cyclo[C(CHCH2)CHCHCHCH]*": 2.1, "cyclo[C(C)CHCHCHCH]*": 0.24, "CHCC*": 0.07}, "change_in_solids": {"NiSi2(s)": 0.19}}, {"dose": "Si3H8", "gases_given_off_less_taken_up": {"H2(g)": 0.57, "Si3H8(g)": -0.14, "cyclo[C(CCH2)CHCHCHCH](g)": 0.045}, "left_after_its_purge": {"Si*": 15, "cyclo[C(CHCH2)CHCHCHCH]*": 2.0, "cyclo[C(C)CHCHCHCH]*": 0.24, "CHCC*": 0.07}, "change_in_solids": {}}]}, "simulated_window_up_to_400_°C": {"rev-vdW-DF2": "none", "r²SCAN+rVV10": "none", "optB88-vdW": "none", "RPBE": "none", "agreement": "No functional has one.", "rev-vdW-DF2, if every adsorbate crowds every other": "none"}}